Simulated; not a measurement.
{"formula": "Ca2Pt3Si5", "space_group": "Ibam", "property": "Bader charges", "method": {"name": "r²SCAN, with Bader's analysis of the density", "program": "our DFT code", "known_error": "In our tests on over 100 crystals, our DFT code's and VASP's mean charges of an element differed by 0.01 e in the median, and by about 0.3 e at most, in perchlorates, where our DFT code's match a calculation with all the electrons."}, "notes": ["Sites are numbered by element in the order of the structure's list, and are given only where an element's atoms differ by 0.05 e or more.", "A Bader charge is not an oxidation state: in a salt it's usually smaller, and in an alloy it also counts how the atoms share the space.", "Our own script averages the atoms' charges, and gives any maximum of the density on a bond between two like atoms of a non-metal or metalloid to those atoms.", "Electrons between the atoms, as in an electride, count as an atom's unless the density has a maximum there.", "The values leave out spin–orbit coupling."], "structure": {"cell": {"a": 10.043, "b": 11.529, "c": 5.941}, "sites": [["Ca", "8j", 0.2332, 0.3709, 0], ["Pt", "4a", 0, 0, 0.25], ["Pt", "8j", 0.1152, 0.6361, 0], ["Si", "4b", 0.5, 0, 0.25], ["Si", "8g", 0, 0.23, 0.25], ["Si", "8j", 0.1497, 0.1115, 0]], "relaxed_in": "r²SCAN", "starting_structure": "a calculated one from the Materials Project"}, "values": {"mean_charges_e": {"Ca": 1.41, "Pt": -1.78, "Si": 0.5}, "charges_of_unlike_sites_e": {"Pt1": -1.35, "Pt2": -1.99, "Si1": 0.87, "Si2": 0.45, "Si3": 0.38}, "mean_basin_volumes_Å3": {"Ca": 12.8, "Pt": 24.8, "Si": 14.4}}, "ground_state": {"method": "r²SCAN", "program": "our DFT code", "energy_above_hull_meV_per_atom": 0, "magnetic_order": "none"}, "run_times": {"this_property": ["Our DFT code, r²SCAN single point with Bader charges (20 atoms, 288 k-points): 22 s on 16 vCPUs (AMD EPYC)."]}}